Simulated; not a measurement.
{"formula": "Mn2ZrTe4", "space_group": "C2/m", "property": "relaxed structure and formation energy", "method": {"name": "r²SCAN+rVV10", "program": "dft"}, "notes": ["A learned potential took the relaxation's first steps, and DFT finished it. No distortion of lower symmetry was looked for, except any that an order of spins or orbitals brings, so the crystal may be unstable against one.", "The values with spin–orbit coupling rest on a further run, with no atom moved and the spins started along c. All the others leave it out.", "The hull is built from a list of measured and predicted phases of these elements, in the same method. Most of those were relaxed by a learned potential and then loosely by DFT, which in a few left the potential's cell as it was.", "In our tests the cohesive energies of 22 transition metals missed by 0.4 eV per atom on average, and a compound carries its elements' errors in proportion.", "A label such as Te1 counts that element's sites, in the structure's order.", "The formation energy is relative to antiferromagnetic δ-Mn (lower in r²SCAN+rVV10 than its usual form), ω-Zr (lower in r²SCAN+rVV10 than its usual form) and trigonal Te.", "Our list of phases has no other structure of this formula, so none was compared.", "r²SCAN+rVV10 can give a metal moments that are too large, or that the real one lacks, and can choose the wrong order."], "caution": "Some of these results are doubtful; see the notes after them.", "structure": {"cell": {"a": 14.676, "b": 4.04, "c": 7.184, "beta": 117.53}, "sites": [["Mn", "4i", 0.2588, 0, 0.3019], ["Zr", "2a", 0, 0, 0], ["Te", "4i", 0.1142, 0, 0.4503], ["Te", "4i", 0.3641, 0, 0.0306]], "relaxed_in": "r²SCAN+rVV10", "before_relaxation": {"source": "a calculated one from the Alexandria database", "space_group": "C2/m", "cell": {"a": 14.633, "b": 4.026, "c": 7.182, "beta": 119.14}, "sites": [["Mn", "4i", 0.2488, 0, 0.2803], ["Zr", "2a", 0, 0, 0], ["Te", "4i", 0.1204, 0, 0.4628], ["Te", "4i", 0.3649, 0, 0.0372]]}}, "values": {"formation_energy_eV_per_atom": -0.73, "energy_above_hull_meV_per_atom": 48, "cohesive_energy_eV_per_atom": 4.0, "band_gap_eV": 0.0, "states_at_fermi_level_per_eV_per_atom": 0.06, "unenhanced_sommerfeld_coefficient_mJ_per_K2_per_mol_of_atoms": 0.13, "density_g_per_cm3": 6.25, "volume_Å3_per_atom": 26.98, "magnetic_order": "antiferromagnetic", "kind_of_order_is_decided_in_this_method": true, "net_moment_μB_per_formula_unit": 0.0, "formation_energy_with_spin_orbit_eV_per_atom": -0.724, "band_gap_with_spin_orbit_eV": 0.0, "states_at_fermi_level_with_spin_orbit_per_eV_per_atom": 0.06, "dimensions_of_bonding": 3, "is_polar": false, "nearest_neighbours_Å": {"Mn–Te": 2.77, "Zr–Te": 2.87}, "neighbours": {"Mn": "6 Te at 2.77 to 3.01 Å and 1 Zr at 3.39 Å [MnTe₆ octahedron, angles 78 to 99°]", "Zr": "6 Te (2 at 2.87 and 4 at 2.92 Å) and 2 Mn at 3.39 Å [ZrTe₆ octahedron]", "Te1": "3 Mn (2 at 2.77 and 1 at 2.78 Å) and 1 Zr at 2.87 Å", "Te2": "2 Zr at 2.92 Å and 3 Mn (1 at 3.00 and 2 at 3.01 Å)"}, "shortest_distances_of_other_pairs_Å": {"Mn–Mn": 3.6}, "lowest_mixture_of_other_formulas": [{"formula": "MnTe", "space_group": "P4/nmm", "share_of_atoms": 0.571, "formation_energy_eV_per_atom": -0.568, "structure_is_from": "our own calculations"}, {"formula": "ZrTe2", "space_group": "P-3m1", "share_of_atoms": 0.429, "formation_energy_eV_per_atom": -1.057, "structure_is_from": "the Materials Project"}], "energy_above_that_mixture_meV_per_atom": 48}, "notes_on_the_results": {"notes": ["The states at the Fermi level are averaged over about 0.1 eV. Its bands overlap so little that this average may be what gives it most of them, so they and the Sommerfeld coefficient are only rough.", "Through its 6 Te, Mn shares a face with 1 Zr, edges with 6 Mn, and corners with 6 Zr. Through its 6 Te, Zr shares faces with 2 Mn, edges with 2 Zr, and corners with 12 Mn.", "The MnTe in the mixture lies 12 meV per atom below its usual form, which is in space group P6_3/mmc (COD 1537607).", "Any gap is under 0.05 eV, as the valence and conduction bands touch or nearly do. They are at most 0.01 eV apart.", "With spin–orbit coupling any gap is at most 0.01 eV.", "Its bands, in r²SCAN+rVV10, touch or overlap only slightly, and that functional can close a real gap."], "on_the_method": {"known_error": "On compounds with a large volume per atom in our tests, it missed measured formation enthalpies by 0.06 eV per atom and volumes by 1.7% on average. Its competing phases and elements may have used any of our builds. Put on one zero, their energies agreed within 0.13 meV per atom in nine of ten, but about one magnetic run in fifty ended in another state."}}, "run_times": {"relaxation_and_ground_state": ["The learned potential PET-OMat, first guess at the structure, which DFT may not use (7 atoms): 11 s on 4 vCPUs (AMD EPYC).", "r²SCAN+rVV10 single point (7 atoms, 48 k-points, spin-polarised): 17 s on 4 vCPUs (AMD EPYC).", "r²SCAN+rVV10 single point, 18 runs (spin-polarised): from 9 s (7 atoms, 200 k-points, light settings) to 26 s (7 atoms, 480 k-points) on 16 vCPUs (AMD EPYC), summing to 4.3 min.", "r²SCAN+rVV10 relaxation, 2 runs (7 atoms, spin-polarised): 31 s (225 k-points, 6 steps) and 32 s (240 k-points, 7 steps) on 16 vCPUs (AMD EPYC).", "r²SCAN+rVV10 single point with band energies, 2 runs (7 atoms, 480 k-points, spin-polarised): 23 s (bands at 15 k-points) and 50 s (bands at 315 k-points) on 16 vCPUs (AMD EPYC).", "r²SCAN+rVV10 single point with density of states (7 atoms, 108 k-points, 864-point k-mesh for the density of states, spin-polarised): 45 s on 16 vCPUs (AMD EPYC).", "r²SCAN+rVV10+SOC single point with density of states (7 atoms, 108 k-points, 864-point k-mesh for the density of states): 4.3 min on 16 vCPUs (AMD EPYC).", "r²SCAN+rVV10+SOC single point with band energies, 2 runs (7 atoms, 108 k-points): 27 s (bands at 12 k-points) and 65 s (with a search for the band edges over many further k-points) on 16 vCPUs (AMD EPYC).", "Together these used 3.6 vCPU-hours."]}}